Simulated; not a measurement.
{"formula": "Ca2CrTaO6", "space_group": "P2_1/c", "property": "lattice thermal conductivity", "of": {"temperature_K": 600}, "method": {"name": "the phonons' Boltzmann equation with three-phonon, four-phonon and isotope scattering but none by spins, and wave-like tunnelling between branches, on forces from r²SCAN+U", "program": "The DFT code, phono3py 4.13 and FourPhonon 1.3, with our own scripts for the force constants", "known_error": "In our test of r²SCAN near 300 K on 44 crystals that are bonded in three dimensions, it lay typically 13% above single crystals' measured values and 50% above polycrystals', and one in ten was off by a factor of 2. None of those was a metal or a magnet, or held hydrogen."}, "notes": ["The crystal is taken as perfectly ordered, and any mixing of its elements on one kind of site, as in a solid solution, would usually lower the conductivity, and greatly if their masses differ widely.", "The conductivity is a mean over directions, for the perfect lattice as it is at 0 K, whether or not that survives to this temperature.", "The force constants were fitted to the forces in 70 randomly displaced supercells, with Born charges found by perturbation theory with PBEsol+U, on the crystal as relaxed in that, with a U of 2.8 eV on Cr.", "The forces are those of the antiferromagnetic state that was calculated, at 0 K. Heat that the spins carry is left out, and so is their scattering of phonons. That scattering would lower the lattice's part, above all where the spins are disordered. In our test at 300 K, MnF₂, MnO and MnTe, and NiO and Fe₂O₃ with a U, came out at 0.7 to 1.4 times their measured conductivities, but Cr₂O₃ at 3.4 times.", "The strongest bonds set the cubic forces' share, which says little of a loosely held atom.", "The carriers' medians are weighted by the heat that each mode carries, and that of the free path needn't be the product of the other two. These medians follow whichever modes still carry the heat, so more scattering can raise them.", "Branches are counted from the lowest at each wavevector.", "The phonons' mesh has 315 wavevectors, and a listed mode's share of the heat is that of all its equivalent wavevectors together. The modes nearest Γ also stand for the longer waves that the mesh misses, so their shares, and those of the lowest frequencies, depend on the mesh.", "Tunnelling between branches is in the conductivity, and is left out of the shares of the heat and of the medians.", "The heat capacity and the diffusivity too are the vibrations' alone.", "Wavevectors q are in the reciprocal axes of the conventional cell.", "The values leave out spin–orbit coupling.", "The remaining notes are on the crystal's structure and ground state.", "In our tests on oxides, the gap in r²SCAN with a U missed measured ones by 0.5 eV on average, and was about as often too wide as too narrow.", "r²SCAN+U can choose the wrong magnetic order, or give one to a crystal that really has none."], "caution": "The crystal's structure or ground state is in some doubt; see the notes after the results.", "structure": {"cell": {"a": 5.406, "b": 5.517, "c": 9.393, "beta": 124.93}, "sites": [["Ca", "4e", 0.2383, 0.0454, 0.7486], ["Cr", "2a", 0, 0, 0], ["Ta", "2d", 0.5, 0, 0.5], ["O", "4e", 0.1639, 0.2067, 0.4574], ["O", "4e", 0.2495, 0.7088, 0.455], ["O", "4e", 0.3343, 0.0235, 0.2503]], "relaxed_in": "r²SCAN+U (U = 1 eV on Cr)", "starting_structure": "a calculated one from the Materials Project"}, "values": {"conductivity_W_per_m_K": 3.6, "conductivity_by_axis_W_per_m_K": {"a": 3.6, "b": 3.3, "c": 3.6}, "principal_conductivities_W_per_m_K": [3.3, 3.5, 3.9], "isotopically_pure_conductivity_W_per_m_K": 3.6, "conductivity_in_100_nm_grains_W_per_m_K": 2.9, "conductivity_by_axis_within_one_100_nm_grain_W_per_m_K": {"a": 2.9, "b": 2.8, "c": 2.9}, "frequency_below_which_heat_is_carried_in_100_nm_grains_cm-1": {"50%": 85, "90%": 296}, "percent_of_heat_by_the_lowest_three_branches_in_100_nm_grains": 66, "lattice_thermal_diffusivity_mm2_per_s": 1.1, "isochoric_heat_capacity_MJ_per_m3_K": 3.35, "heat_carriers": {"median_free_path_nm": 22, "median_speed_km_per_s": 3.5, "median_lifetime_ps": 5.0, "percent_of_heat_capacity_that_carries_half_the_heat": 0.44}, "frequency_below_which_heat_is_carried_cm-1": {"50%": 73, "90%": 246}, "percent_of_heat_by_frequency_cm-1": {"0 to 50": 22, "50 to 100": 49, "100 to 150": 11, "150 to 200": 4, "200 to 250": 3, "250 to 300": 2, "300 to 350": 2, "350 to 400": 2, "over 400": 4}, "percent_of_heat_by_branch": {"1": 27, "2": 23, "3": 24, "4": 3, "5": 5, "6": 2, "7 to 60": 17}, "modes_that_carry_the_most_heat": [{"branch": 3, "at": "q = (1/9, 0, 0)", "equivalent_wavevectors": 2, "frequency_cm-1": 60, "speed_km_per_s": 6.8, "lifetime_ps": 11, "percent_of_heat": 3.6}, {"branch": 3, "at": "q = (1/9, 0, −1/5)", "equivalent_wavevectors": 2, "frequency_cm-1": 56, "speed_km_per_s": 6.8, "lifetime_ps": 10, "percent_of_heat": 3.2}, {"branch": 3, "at": "q = (0, 1/7, 1/5)", "equivalent_wavevectors": 4, "frequency_cm-1": 88, "speed_km_per_s": 6.5, "lifetime_ps": 5.7, "percent_of_heat": 3.1}, {"branch": 3, "at": "q = (0, 1/7, 0)", "equivalent_wavevectors": 2, "frequency_cm-1": 62, "speed_km_per_s": 6.8, "lifetime_ps": 8.0, "percent_of_heat": 3.0}, {"branch": 3, "at": "q = (0, 0, 1/5)", "equivalent_wavevectors": 2, "frequency_cm-1": 66, "speed_km_per_s": 7.2, "lifetime_ps": 7.8, "percent_of_heat": 2.9}, {"branch": 3, "at": "q = (1/9, 1/7, 0)", "equivalent_wavevectors": 4, "frequency_cm-1": 87, "speed_km_per_s": 6.5, "lifetime_ps": 5.0, "percent_of_heat": 2.6}, {"branch": 1, "at": "q = (0, 0, 1/5)", "equivalent_wavevectors": 2, "frequency_cm-1": 35, "speed_km_per_s": 3.9, "lifetime_ps": 23, "percent_of_heat": 2.4}, {"branch": 3, "at": "q = (1/9, 1/7, −1/5)", "equivalent_wavevectors": 4, "frequency_cm-1": 85, "speed_km_per_s": 6.4, "lifetime_ps": 4.5, "percent_of_heat": 2.4}], "heat_capacity_weighted_anharmonic_linewidth_percent_of_frequency": 3.8, "cubic_forces_at_classical_thermal_displacements_percent_of_harmonic": 20, "four_phonon_percent_of_heat_carrying_phonons_scattering": 11, "tunnelling_percent_of_conductivity": 20}, "ground_state": {"method": "r²SCAN+U", "program": "dft", "energy_above_hull_meV_per_atom": 0, "magnetic_order": "antiferromagnetic"}, "notes_on_the_results": {"notes": ["The direction of the lowest principal value lies along b.", "The conductivity would be 11% higher without four-phonon scattering, and unchanged in the relaxation-time approximation.", "Our own correction for the longest sound waves, which phono3py's mesh samples poorly, gives 15% of the conductivity.", "The grains' walls are taken to scatter every phonon. The conductivity in grains includes 0.73 W/(m K) of tunnelling, which was calculated again with the walls' scattering added to the modes' widths. The values by axis within one grain include tunnelling.", "Tunnelling isn't calculated again for the mean values without four-phonon scattering and with one isotope of each element, but is held at 0.73 W/(m K).", "By the fitted force constants, the lowest optical mode at Γ is 101 cm⁻¹, moving the atoms mostly along a, with 66% of its kinetic energy on Ta, 16% on Ca and 13% on O; and the lowest mode of the waves that double the cell, at q = (0, 0, 1/2), is 77 cm⁻¹, moving the atoms mostly along a, with 54% of its kinetic energy on Ta, 19% on O and 17% on Ca. A mode can be low because its atoms are heavy, so these shares needn't show which atom is held most loosely.", "A separate calculation of its harmonic spectrum, by frozen waves, found no imaginary mode at its own wavevectors.", "The remaining notes are on the crystal's structure and ground state.", "Learned potentials relaxed some other structures of this formula and put them higher, and DFT didn't calculate them, so one may still be lower."]}, "run_times": {"this_property": ["Drawing of randomly displaced supercells: 2 s on 4 vCPUs (AMD EPYC).", "r²SCAN+U single point, 74 runs (spin-polarised): from 12 s (60 atoms, 6 k-points) to 45 s (100 atoms, 2×2×2 k-mesh) on 16 vCPUs (AMD EPYC), summing to 31 min.", "PBEsol+U single point (20 atoms, 36 k-points, spin-polarised): 14 s on 4 vCPUs (AMD EPYC).", "PBEsol+U single point (20 atoms, 200 k-points, spin-polarised): 23 s on 16 vCPUs (AMD EPYC).", "PBEsol+U relaxation (20 atoms, 36 k-points, spin-polarised, 5 steps): 15 s on 16 vCPUs (AMD EPYC).", "PBEsol+U single point with band energies, 3 runs (20 atoms, 200 k-points, spin-polarised): from 17 s (bands at 51 k-points) to 49 s (bands at 153 k-points) on 16 vCPUs (AMD EPYC), summing to 86 s.", "PBEsol+U DFPT permittivity and Born charges with their ground state (20 atoms, 72 k-points, further k-points of its own for the field's response, spin-polarised): 1.9 min on 16 vCPUs (AMD EPYC).", "phono3py and FourPhonon, phonon Boltzmann transport with three-phonon scattering and randomly sampled four-phonon processes, after a fit of force constants to given forces (20 atoms, 315 three-phonon q-points): 6.8 min on 16 vCPUs (AMD EPYC).", "Together these used 11 vCPU-hours."]}}